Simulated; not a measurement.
{"formula": "Pb4Zr3TiO12", "space_group": "I4mm", "property": "large polarons", "method": {"name": "r²SCAN, by Fröhlich's model and Feynman's solution of it, from the band masses, the Born charges and the vibrations at Γ", "program": "dft", "known_error": "In our tests on six simple semiconductors and halides, the electrons' coupling lay within 20% of the value that follows from measurements in five (listed by Devreese, arXiv:cond-mat/0004497) and was half of it in CuCl (whose measured phonon we took from memory), and holes, edges of d or f bands and compounds of Pb, Bi or Po weren't tested."}, "notes": ["The values leave out spin–orbit coupling.", "The remaining notes are on the crystal's structure and ground state.", "The gap in r²SCAN is typically 20 to 30% too narrow, by our tests.", "With spin–orbit coupling a gap in r²SCAN is usually too narrow, so it needn't be nearer the real one than the gap without."], "caution": "Some of these results are doubtful; see the notes after them.", "values": {"electron_frohlich_coupling": null, "electron_polaron_binding_meV": null, "electron_polaron_mass_m_e": null, "hole_frohlich_coupling": null, "hole_polaron_binding_meV": null, "hole_polaron_mass_m_e": null, "mean_longitudinal_polar_phonon_meV": null}, "structure": {"cell": {"a": 8.148, "c": 8.56}, "sites": [["Pb", "8c", 0.2385, 0.2385, 0], ["Zr", "2a", 0, 0, 0.2901], ["Zr", "4b", 0, 0.5, 0.2836], ["Ti", "2a", 0, 0, 0.774], ["O", "2a", 0, 0, 0.0598], ["O", "2a", 0, 0, 0.57], ["O", "4b", 0, 0.5, 0.0535], ["O", "8d", 0.2405, 0, 0.8204], ["O", "8d", 0.2511, 0, 0.3276]], "relaxed_in": "r²SCAN", "starting_structure": "an ordered model of a disordered alloy, made by putting other elements into a structure from the Materials Project or the Crystallography Open Database and relaxing it with the learned potential PET-OMat"}, "ground_state": {"method": "r²SCAN", "program": "dft", "energy_above_hull_meV_per_atom": 40, "magnetic_order": "none"}, "notes_on_the_results": {"notes": ["A vibration at Γ is imaginary, at 60i cm⁻¹, so the crystal would distort. That vibration's kinetic energy is 68% O and 26% Pb. The model can't be solved with that vibration. ε∞, which doesn't depend on the vibrations, is 5.67.", "The remaining notes are on the crystal's structure and ground state.", "Another structure of this formula, one from the Materials Project in space group Pm, lies 9 meV per atom below the crystal."]}, "run_times": {"this_property": ["r²SCAN DFPT Γ-point phonons, permittivity and Born charges with their ground state (20 atoms, 4×4×4 k-mesh, 4×4×4 k-mesh for the density and further k-points of its own for the field's response): 80 s on 16 vCPUs (AMD EPYC).", "r²SCAN single point with band energies (20 atoms, 32 k-points, bands at 49 k-points): 14 s on 16 vCPUs (AMD EPYC).", "Together these used 25 vCPU-minutes."]}}